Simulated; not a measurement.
{"formula": "Si", "crystal": "Si", "space_group": "Fd-3m", "property": "how much a point defect lowers the lattice thermal conductivity", "of": {"defect": "F between the atoms", "charge": 1, "unpaired_electrons": 0, "masses_amu": {"F": 19.0}, "1e20_per_cm3_as_percent_of_the_atoms": 0.2}, "method": {"programs": "VASP 6.6.1, with our own scripts for the relaxations and force constants", "steps": ["The defect's spin and starting structure were taken from a separate search of ours in VASP, among several structures. By that search's energies in r²SCAN, set against HSE06's band edges, this is its stable charge for Fermi levels from 0 to 0.79 eV above the valence-band top, in a gap of 1.14 eV.", "The aim was to relax it in r²SCAN in supercells of 64 and 216 sites, and in HSE06 and PBEsol in 64, in a uniform background charge, and to take its force constants from moving the nearby atoms by ±0.02 Å, for its scattering of phonons. The runs have a cutoff of 420 eV and one k-point, away from Γ, but for r²SCAN's relaxation in the small supercell, which has 4 symmetric ones."], "sites_in_the_supercells": {"small": 64, "large": 216}}, "no_result": "Its force constants in r²SCAN, in the small supercell, leave one distortion unstable, but relaxing along that gained under 1 meV. So either its well is too flat for these force constants to resolve, or the single k-point has softened it, and no harmonic scattering rates can be given.", "structure": {"host": {"cell_in_Å": {"r²SCAN": {"a": 5.44}, "HSE06": {"a": 5.432}, "PBEsol": {"a": 5.436}}, "sites_in_r²SCAN": [["Si", "8a", 0.125, 0.125, 0.125]], "origin_choice": 2, "starting_structure": "a measured one from the Crystallography Open Database"}}, "notes": ["VASP prints its BRMIX warning once in a charged cell's first, rough run, since that starts from neutral atoms' density. That one is harmless."], "run_times": ["r²SCAN relaxation in VASP, 2 runs (65 atoms): 247 to 641 s each on 32 vCPUs (AMD EPYC, Intel Xeon).", "r²SCAN relaxation in VASP, 2 runs (65 atoms): 54 to 64 s each on 16 vCPUs (AMD EPYC).", "r²SCAN force constants in VASP, 2 runs (65 atoms): 844 to 1,644 s each on 16 vCPUs (AMD EPYC, Intel Xeon).", "the change in the force constants, and the supercell's stability, 2 runs: 2 s each on 4 vCPUs (AMD EPYC)."]}